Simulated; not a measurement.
{"formula": "Sr3Ga2As4", "space_group": "C2/m", "property": "band gap", "method": {"name": "HSE06, without phonons or spin–orbit coupling, but for the values that name the coupling", "program": "dft", "known_error": "In our tests on 27 semiconductors to which it gave under 1 eV, HSE06 missed the measured gap by 0.2 eV on average."}, "notes": ["HSE06's band edges were sought on its k-mesh, at points where the ground state's bands lie at or near their edges, and where its own levels pointed to a narrower gap. So a place that symmetry doesn't fix is usually taken from those bands, and is only rough.", "The change that spin–orbit coupling makes to the gap is from HSE06 made self-consistent with it.", "Coordinates of k are in the reciprocal axes of the conventional cell."], "caution": "Some of these results are doubtful; see the notes after them.", "structure": {"cell": {"a": 14.064, "b": 4.202, "c": 9.824, "beta": 125.22}, "sites": [["Sr", "2a", 0, 0, 0], ["Sr", "4i", 0.378, 0, 0.2568], ["Ga", "4i", 0.313, 0, 0.6566], ["As", "4i", 0.1031, 0, 0.4003], ["As", "4i", 0.3131, 0, 0.9001]], "relaxed_in": "r²SCAN+rVV10", "starting_structure": "a calculated one from the Alexandria database"}, "values": {"band_gap_eV": 0.15, "gap_type": "indirect", "valence_top_at": "zone-boundary point k = (0, 0, 0.5)", "conduction_bottom_at": "near k = (0.76, 0, 0.18)", "least_direct_gap_eV": 0.26, "least_direct_gap_at": "zone-boundary point k = (0, 0, 0.5)", "band_gap_with_spin_orbit_eV": 0.14, "conduction_bottom_with_spin_orbit_at": "near k = (0.77, 0, −0.79)", "least_direct_gap_with_spin_orbit_eV": 0.26}, "ground_state": {"method": "r²SCAN+rVV10", "program": "dft", "energy_above_hull_meV_per_atom": 61, "band_gap_eV": 0.0, "magnetic_order": "none"}, "notes_on_the_results": {"notes": ["In so narrow a gap the coupling may have inverted the bands, which this calculation doesn't check.", "The remaining notes are on the crystal's structure and ground state.", "The crystal lies 61 meV per atom above another structure of this formula, one from the Materials Project in space group C2/c.", "The ground state's bands, in r²SCAN+rVV10, touch or overlap only slightly, and that functional can close a real gap."]}, "run_times": {"this_property": ["HSE06 single point with band energies, 10 runs (9 atoms): from 16 s (36 k-points, bands at 4 k-points) to 33 s (81 k-points, bands at 10 k-points) on 16 vCPUs (AMD EPYC), summing to 3.8 min.", "r²SCAN+SOC single point with band energies (9 atoms, 120 k-points, with a search for the band edges over many further k-points): 26 s on 16 vCPUs (AMD EPYC).", "HSE06+SOC single point with band energies, 3 runs (9 atoms, 45 k-points): from 77 s to 96 s (both of those: bands at 5 k-points) on 32 vCPUs (AMD EPYC), summing to 4.3 min.", "r²SCAN single point (9 atoms, 48 k-points): 9 s on 4 vCPUs (AMD EPYC).", "r²SCAN single point (9 atoms, 400 k-points): 14 s on 16 vCPUs (AMD EPYC).", "r²SCAN single point with band energies (9 atoms, 200 k-points, bands at 270 k-points): 14 s on 16 vCPUs (AMD EPYC).", "r²SCAN single point with band energies, 2 runs (9 atoms, 200 k-points): 19 s (bands at 9 k-points) and 24 s (bands at 21 k-points) on 4 vCPUs (AMD EPYC).", "Together these used 3.6 vCPU-hours."]}}